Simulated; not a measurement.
{"formula": "Ti2CrPd", "space_group": "P4/mmm", "property": "magnetic ordering temperature, exchange couplings and magnons", "method": {"name": "r²SCAN linear response, with a classical Monte Carlo", "program": "The DFT code and UppASD 6.0.2"}, "notes": ["The spins are turned slightly, with all the electrons free to relax, and the energy is mapped on E = −Σ J e·e over pairs of unit vectors, so a positive J favours parallel spins.", "The response is on a k-mesh of 1,600 points, with 52 empty bands and a smearing of 0.1 eV.", "The Curie–Weiss temperature is much rougher than an ordering temperature, and can have the wrong sign where couplings compete.", "A coupling's neighbours are the number of such pairs that an atom of its first site has, on average.", "The remaining notes are on the crystal's structure and ground state.", "r²SCAN puts the magnetic metals Cr, Fe and Co too low in energy beside many of their compounds, so one that has been made can seem unstable, most of all where that element is among its competing phases.", "r²SCAN can give a metal moments that are too large, or that the real one lacks, and can choose the wrong order."], "caution": "Some of these results are doubtful; see the notes after them.", "values": {"curie_temperature_K": 460, "mean_field_temperature_K": 681, "curie_weiss_temperature_K": 681, "model_keeps_the_order": true, "magnon_bandwidth_meV": 429, "mean_spins_within_spheres_μB": {"Cr": 1.22}, "chief_couplings": [{"pair": "Cr–Cr", "distance_Å": 3.08, "neighbours": 4, "J_meV": 30.9}, {"pair": "Cr–Cr", "distance_Å": 4.35, "neighbours": 4, "J_meV": 9.4}, {"pair": "Cr–Cr", "distance_Å": 6.15, "neighbours": 4, "J_meV": 1.0}, {"pair": "Cr–Cr", "distance_Å": 6.21, "neighbours": 2, "J_meV": 1.6}, {"pair": "Cr–Cr", "distance_Å": 6.93, "neighbours": 8, "J_meV": 0.8}]}, "structure": {"cell": {"a": 3.077, "c": 6.211}, "sites": [["Ti", "2g", 0, 0, 0.2321], ["Cr", "1c", 0.5, 0.5, 0], ["Pd", "1d", 0.5, 0.5, 0.5]], "relaxed_in": "r²SCAN", "starting_structure": "a calculated one from the Open Quantum Materials Database"}, "ground_state": {"method": "r²SCAN", "program": "dft", "energy_above_hull_meV_per_atom": 31, "magnetic_order": "ferromagnetic"}, "notes_on_the_results": {"notes": ["In this calculation it is a metal. The moment on Ti (0.36 μB) counts as induced, and not as a spin.", "All of one atom's couplings add up to: Cr +176 meV. The model fades them out between 7 and 14 Å, and each sum is of the faded ones, though the chief couplings are given whole.", "In the model this order is stable against every small turn, so no spiral, canting or other order lies lower.", "The magnons are from linear spin-wave theory without anisotropy, and the stiffness D of ħω = Dq² is 2120 meV Å², the geometric mean of three principal values that run from 900 to 3300. That is an exchange stiffness A of 4.8 pJ/m. The stiffness is for the crystal's own net moment, which is 0.27 times the sum of the model's spins. With the two so far apart, neither stiffness is given as a value. The higher magnons would be broadened by the electrons' spin flips."]}, "run_times": {"this_property": ["r²SCAN single point (4 atoms, 216 k-points, spin-polarised, light settings): 6 s on 4 vCPUs (AMD EPYC).", "r²SCAN single point with exchange couplings (4 atoms, 1,600 k-points, spin-polarised): 9.5 min on 4 vCPUs (AMD EPYC).", "UppASD, classical Heisenberg Monte Carlo temperature scan with the model's ground state and spin waves (1 spin and 96 couplings per cell, supercells of some thousands of spins): 25 s on 16 vCPUs (Intel Xeon).", "Together these used 45 vCPU-minutes."]}}